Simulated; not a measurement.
{"molecule": "Rh(allyl)(CO)3", "what": "The cross section and rate for the ionisation of (allyl)tricarbonylrhodium by electrons, with its polarisability, in the gas", "formula": "C6H5O3Rh", "ligands": {"allyl": "allyl", "CO": "carbonyl"}, "about": "Each species is calculated as one molecule in vacuum, in its lowest form found. Molecules are chosen to fill series, and some have never been made.", "series": ["The ions of M(allyl)(CO)3, in the gas", "The ions of Rh(CO)3X, in the gas", "The ions of Rh(allyl)(CO)ₙ, in the gas"], "method": {"structure": "The lowest form found of the neutral, a singlet, from starts that the learned potential OrbMol-v2 proposed. It was relaxed in ωB97X-D3(BJ), in PySCF.", "cross_section": "The binary-encounter-Bethe (BEB) model of Kim and Rudd (Phys. Rev. A 50, 3954), a formula with no fitted constant, on the binding and kinetic energies of Hartree–Fock orbitals from PySCF 2.15.1. Those are in def2-TZVP. The level with the largest share (96%) of the orbital that ωB97X-D3(BJ)'s ion lacks is moved to ωB97M-V's vertical ionisation energy, as is any that lies above that, and the others keep Hartree–Fock's energies, which are often too deep. The rates depend strongly on those levels, so they're rougher than the peak. It's the total over all the ions that a collision gives, but leaves out excitation followed by autoionisation. Orbitals of like energies are listed together. Atoms beyond Ne have that basis uncontracted, and SBKJC core potentials, after Huo and Kim (Chem. Phys. Lett. 319, 576). Ionisation from those cores is left out.", "on_G₀W₀'s_levels": "The same sum, on ωB97X-D3(BJ)'s orbitals in that basis, with their binding energies from PySCF's G₀W₀ (density-fitted, by analytic continuation), and with no level moved. Each estimates a band of the photoelectron spectrum, without spin–orbit coupling, though beyond about 20 eV a real band often breaks up into satellites. Levels that DFT puts deeper than 40 eV only keep DFT's energies, and are marked so. A level's make-up is Löwdin's, in the free atoms' orbitals.", "dipole_and_polarisability": "ωB97M-V without its VV10 term, in PySCF, with all electrons in x2c-TZVPPall and diffuse functions. The polarisability is the electronic part alone, from the dipole in small static fields."}, "checks_against_measurements": ["On 1 measured peak cross section of a transition metal's compound, BEB on Hartree–Fock's levels is off by 0.30 Å² (2.0%), but that is too few to judge. BEB on G₀W₀'s levels is off by 9.7%.", "The rates, and the cross sections away from the peak, aren't checked.", "On 23 measured first photoelectron bands of transition metals' compounds (mostly closed shells), G₀W₀ is off by a mean of 0.25 eV (2.6%) and at most 0.7 eV, which passes the limit of 5% that was set beforehand. Their deeper levels aren't checked.", "On 16 measured polarisabilities (of hydrides, halides, three metallocenes and OsO4), ωB97M-V is off by a mean of 0.31 Å³ (3.6%), which passes the limit of 6% that was set beforehand, as do its trends. It had no case like this one, so this counts as unchecked."], "vertical_ionisation_energy_eV": {"ωB97M-V": 7.93, "PBE0-D3(BJ)": 8.0, "r²SCAN-D4": 8.08, "B2GP-PLYP-D3(BJ)": 8.31}, "Hartree–Fock_orbitals_[binding_eV,kinetic_eV,electrons]": [[8.9, 58.6, 2, "moved to the ionisation energy"], [9.5, 40.9, 2], [10.2, 54.6, 2], [11.8, 66.1, 2], [12.3, 65.8, 2], [12.6, 46.4, 2], [14.5, 33.2, 2], [15.2, 32.8, 2], [16.3, 33.0, 2], [17.4, 52.8, 8], [17.7, 51.2, 8], [18.4, 32.7, 2], [18.4, 46.0, 2], [21.1, 34.1, 2], [22.0, 68.2, 6], [25.1, 37.8, 2], [29.7, 39.3, 2], [41.1, 77.7, 6], [65.0, 64.9, 6], [102.5, 43.3, 2], [308.0, 436.1, 12], [562.1, 794.4, 6]], "BEB_cross_section_Å²": {"8 eV": 0.00925, "10 eV": 0.375, "12 eV": 1.11, "15 eV": 2.59, "20 eV": 5.8, "30 eV": 12.0, "50 eV": 17.7, "70 eV": 19.5, "100 eV": 19.7, "200 eV": 16.5, "500 eV": 10.1, "1000 eV": 6.25}, "its_peak": {"eV": 86, "Å²": 19.8}, "BEB_rate_coefficient_for_Maxwellian_electrons_m³_per_s": {"kT = 2 eV": {"value": 6e-16, "with_the_methods'_highest_and_lowest_ionisation_energies": [5.3e-16, 6e-16]}, "kT = 3 eV": {"value": 4e-15, "with_the_methods'_highest_and_lowest_ionisation_energies": [3.7e-15, 4e-15]}, "kT = 5 eV": {"value": 2.3e-14, "with_the_methods'_highest_and_lowest_ionisation_energies": [2.3e-14, 2.3e-14]}, "kT = 10 eV": {"value": 1.2e-13, "with_the_methods'_highest_and_lowest_ionisation_energies": [1.2e-13, 1.2e-13]}}, "on_G₀W₀'s_levels": {"G₀W₀_levels_[binding_eV,kinetic_eV,electrons,make-up]": [[7.9, 59.5, 2, "49% Rh 4d, 22% C 2p"], [8.9, 57.2, 2, "51% Rh 4d, 30% C 2p"], [9.0, 50.8, 2, "42% C 2p, 38% Rh 4d"], [10.0, 69.6, 2, "80% Rh 4d"], [10.2, 60.7, 2, "65% Rh 4d, 26% C 2p"], [11.6, 38.8, 2, "66% C 2p"], [13.4, 34.3, 2, "64% C 2p, 31% H 1s"], [13.9, 34.6, 2, "54% C 2p, 26% H 1s"], [14.9, 33.9, 2, "67% C 2p, 22% H 1s"], [15.2, 53.2, 2, "25% C 2p, 25% O 2p"], [15.7, 54.8, 8, "58% O 2p, 27% C 2p"], [15.9, 51.1, 8, "51% O 2p, 32% C 2p"], [16.7, 30.9, 2, "58% C 2p, 22% H 1s"], [18.9, 42.3, 2, "28% C 2p, 25% C 2s"], [18.9, 69.0, 4, "50% O 2p, 20% C 2s"], [19.1, 55.5, 2, "29% O 2p, 28% C 2s"], [21.9, 38.9, 2, "49% C 2s, 24% H 1s"], [25.4, 40.1, 2, "65% C 2s"], [34.8, 78.9, 6, "58% O 2s"], [57.4, 65.2, 6, "98% Rh 4p", "DFT's"], [90.8, 43.9, 2, "95% Rh 4s", "DFT's"], [281.8, 435.5, 12, "99% C 1s", "DFT's"], [525.3, 793.7, 6, "100% O 1s", "DFT's"]], "BEB_cross_section_Å²": {"8 eV": 0.0134, "10 eV": 0.563, "12 eV": 1.69, "15 eV": 3.6, "20 eV": 8.1, "30 eV": 15.3, "50 eV": 21.5, "70 eV": 23.2, "100 eV": 23.1, "200 eV": 19.1, "500 eV": 11.6, "1000 eV": 7.12}, "its_peak": {"eV": 82, "Å²": 23.4}, "BEB_rate_coefficient_for_Maxwellian_electrons_m³_per_s": {"kT = 2 eV": 8.6e-16, "kT = 3 eV": 5.6e-15, "kT = 5 eV": 3.2e-14, "kT = 10 eV": 1.6e-13}, "agreement": "Its first level, at 7.90 eV, is within 1% of ωB97M-V's vertical ionisation energy without its spin–orbit shift. Its peak is 18% above that on Hartree–Fock's levels, and its rate at kT = 3 eV is 42% above theirs."}, "in_ωB97M-V": {"dipole_moment_D": 1.67, "mean_polarisability_Å³": 17.2}, "atoms_in_ωB97X-D3(BJ)_Å": "Rh 0.000 0.000 0.000; C 1.282 0.229 -1.752; C -0.058 -0.062 -2.128; C -1.031 0.887 -1.705; H 2.058 -0.520 -1.935; H 1.627 1.267 -1.780; H -0.343 -1.032 -2.544; H -2.091 0.661 -1.852; H -0.780 1.951 -1.730; C 0.491 1.704 0.947; O 0.764 2.652 1.512; C 1.114 -1.378 0.759; O 1.796 -2.189 1.178; C -1.643 -0.625 0.792; O -2.634 -0.987 1.226", "run_times": ["ωB97X-D3(BJ) relaxations of a neutral species, with its vibrations, and its single points in four functionals and with spin–orbit coupling, and its ions at that structure, its Hartree–Fock orbitals and its dipole in small fields, in PySCF (15 atoms): 950 s on 8 vCPUs (Intel Xeon).", "ωB97X-D3(BJ) single points of a neutral and its cation, with the neutral's Hartree–Fock orbitals and G0W0 levels, in PySCF (15 atoms): 104 s on 8 vCPUs (AMD EPYC)."]}